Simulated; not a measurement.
{"formula": "Cs3Nd2TbTe6", "space_group": "C2/m", "property": "orbital make-up of the electronic states", "method": {"name": "r²SCAN+rVV10, with Löwdin's projections of the states", "program": "our DFT code", "known_error": "In our tests on 61 crystals, our DFT code and VASP agreed within 0.05 eV on a centre and 1 point on a share nine times in ten, but another choice of orbitals often changes a share by 10 to 60% of itself, and typically moves a centre by 0.1 eV, or by 0.3 for an early metal's d and 0.7 for a metal's p."}, "notes": ["Our DFT code projects the states on free atoms' orbitals, made orthogonal by Löwdin's method, and our own script averages over energy, so counts and shares are approximate.", "A shell's centre is the mean energy of the middle 80% of its filled states, over all its element's atoms, and its marks are the means around their 10% and 90% points. Its count includes its share of the bonds, so a formally empty shell has one too.", "Energies are from the valence-band top, and states are counted down to −17 eV. A shell may have gaps between its marks, so its centre is a mean and needn't be a level. Weight in a distant band can pull a mark far out, and the centre too.", "The shares of the highest filled and the lowest empty state are means over any states that are degenerate with them. Those within 0.3 eV can differ, since a flatter band nearby can outweigh that state.", "The rest of the states lies in shells that aren't named, such as most elements' outer s, or in no orbital, as between the atoms. Most metals' empty p shells aren't projected on, so their neighbours' counts and shares take in part of that weight.", "The empty d shell of Cs isn't projected on, so the other atoms' shares take in part of that weight.", "The d shells of Nd and Tb are wide enough to take in part of the neighbours' states, so their weight in the filled states can be too high.", "These states are calculated without spin–orbit coupling, which would split Cs 5p and Te 5p.", "The remaining notes are on the crystal's structure and ground state.", "Nd and Tb are calculated as trivalent, with their 4f electrons held in the core, so those moments and levels are left out. Their PAW files are pslibrary's, regenerated with an added f projector that was set by agreement with VASP.", "The gap in r²SCAN+rVV10 is typically 20 to 30% too narrow, by our tests.", "With spin–orbit coupling a gap in r²SCAN+rVV10 is usually too narrow, so it needn't be nearer the real one than the gap without.", "The ground state's values with spin–orbit coupling are our DFT code's without it, plus the changes that VASP finds in r²SCAN, since our DFT code can't add it with our PAW files that hold 4f electrons in the core."], "caution": "The crystal's structure or ground state is in some doubt; see the notes after the results.", "structure": {"cell": {"a": 7.942, "b": 13.756, "c": 9.26, "beta": 106.61}, "sites": [["Cs", "2a", 0, 0, 0], ["Cs", "4g", 0, 0.3308, 0], ["Nd", "4h", 0, 0.1664, 0.5], ["Tb", "2d", 0, 0.5, 0.5], ["Te", "4i", 0.2389, 0, 0.6962], ["Te", "8j", 0.2283, 0.3367, 0.695]], "relaxed_in": "r²SCAN+rVV10", "starting_structure": "a calculated one from the Alexandria database"}, "values": {"filled_shells": {"Cs 5p": {"electrons_per_atom": 6.0, "centre_eV": -8.6, "lower_mark_eV": -9.0, "upper_mark_eV": -8.4}, "Nd 5d": {"electrons_per_atom": 1.8, "centre_eV": null, "lower_mark_eV": null, "upper_mark_eV": -1.1}, "Tb 5d": {"electrons_per_atom": 1.8, "centre_eV": null, "lower_mark_eV": null, "upper_mark_eV": -1.1}, "Te 5s": {"electrons_per_atom": 1.7, "centre_eV": -10.07, "lower_mark_eV": -10.4, "upper_mark_eV": -9.1}, "Te 5p": {"electrons_per_atom": 4.8, "centre_eV": -1.51, "lower_mark_eV": -2.5, "upper_mark_eV": -0.6}}, "shares_within_0.3_eV_of_the_valence_band_top_percent": {"Te 5p": 94, "Nd 5d": 3, "Tb 5d": 1, "the rest": 2}, "shares_within_0.3_eV_of_the_conduction_band_bottom_percent": {"Nd 5d": 53, "Tb 5d": 20, "Te 5p": 7, "the rest": 20}, "shares_of_the_highest_filled_state_percent": {"Te 5p": 99, "the rest": 1}, "shares_of_the_lowest_empty_state_percent": {"Nd 5d": 53, "Tb 5d": 20, "Te 5p": 5, "the rest": 23}}, "ground_state": {"method": "r²SCAN+rVV10", "program": "our DFT code", "energy_above_hull_meV_per_atom": 2, "magnetic_order_without_4f_moments": "none"}, "notes_on_the_results": {"notes": ["Part of Nd 5d lies far down, among the s bands, which pull its lower mark down to −8.0 eV, and can pull its centre too, which comes out at −2.15 eV, so neither is given as a value.", "Part of Tb 5d lies far down, among the s bands, which pull its lower mark down to −8.4 eV, and can pull its centre too, which comes out at −2.22 eV, so neither is given as a value.", "The highest energy at which Cs 5p holds most of the states is −8.22 eV, and the next band begins 5.10 eV above that.", "The remaining notes are on the crystal's structure and ground state.", "The ground state's band edges weren't searched for again with spin–orbit coupling, so its gap with that may be too wide."]}, "run_times": {"this_property": ["Our DFT code, r²SCAN+rVV10 single point with density of states (12 atoms, 48 k-points, 567-point k-mesh for the density of states): 86 s on 16 vCPUs (Intel Xeon)."]}}